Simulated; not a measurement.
{"formula": "Zn2SiS4", "space_group": "I-42m", "property": "Bader charges", "method": {"name": "r²SCAN, with Bader's analysis of the density", "program": "our DFT code", "known_error": "In our tests on over 100 crystals, our DFT code's and VASP's mean charges of an element differed by 0.01 e in the median, and by about 0.3 e at most, in perchlorates, where our DFT code's match a calculation with all the electrons."}, "notes": ["A Bader charge is not an oxidation state: in a salt it's usually smaller, and in an alloy it also counts how the atoms share the space.", "Our own script averages the atoms' charges, and gives any maximum of the density on a bond between two like atoms of a non-metal or metalloid to those atoms.", "The remaining notes are on the crystal's structure and ground state.", "The gap in r²SCAN is typically 20 to 30% too narrow, by our tests."], "values": {"mean_charges_e": {"Zn": 0.98, "Si": 2.7, "S": -1.16}, "mean_basin_volumes_Å3": {"Zn": 13.1, "Si": 5.7, "S": 28.2}}, "structure": {"cell": {"a": 5.47, "c": 9.676}, "sites": [["Zn", "4d", 0, 0.5, 0.25], ["Si", "2a", 0, 0, 0], ["S", "8i", 0.2352, 0.2352, 0.1146]], "relaxed_in": "r²SCAN", "starting_structure": "a calculated one, made by putting other elements into a structure from the Materials Project or the Crystallography Open Database and relaxing it with the learned potential PET-OMat"}, "ground_state": {"method": "r²SCAN", "program": "our DFT code", "energy_above_hull_meV_per_atom": 5, "magnetic_order": "none"}, "run_times": {"this_property": ["Our DFT code, r²SCAN single point with Bader charges (7 atoms, 245 k-points): 11 s on 4 vCPUs (AMD EPYC)."]}}